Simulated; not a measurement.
{"formula": "Mn9Co7", "space_group": "Pm-3m", "property": "optical response and colour of a metal", "method": {"name": "r²SCAN", "program": "dft", "known_error": "In our tests on 21 metals, its reflectance near 633 nm missed the measured one by 4 percentage points in the median, but by 19 to 28 in copper, TiN and AuAl₂, and in an earlier test by 38 in VN."}, "notes": ["The spectrum is that of independent particles, without local fields or spin–orbit coupling. The free electrons' damping isn't calculated, but taken as 0.1 eV. The transitions between bands are smeared by 0.1 eV, and their lifetimes, which would smooth peaks and dips, are left out.", "A reflectance is a flat surface's at normal incidence, and the colour is that of its mirror reflection in daylight. They and ε are means over polarisations. The film is free-standing and has that mean ε, and the sunlight is AM1.5G. The sphere is far smaller than the wavelength, and a value for a range is a mean over photon energy. The dip is the lowest clear local minimum from 390 to 750 nm, and its place is only rough.", "These are the figures of the magnetic order that is given, and can change much with that order. The plasma energy and colour can be far off if the moments are false.", "The lowest plasmon is taken as the first energy at which ε₁ rises through zero with an ε₂ under 2, or under 5 if that zero is sharp. The strongest peak of energy loss can lie far higher. Over 8 eV ε₁ often grazes zero, so the plasmon can be many eV wide, and another zero could have counted. Its energy hasn't been tested against measurement.", "The remaining notes are on the crystal's structure and ground state.", "r²SCAN puts the magnetic metals Cr, Fe and Co too low in energy beside many of their compounds, so one that has been made can seem unstable, most of all where that element is among its competing phases.", "r²SCAN can give a metal moments that are too large, or that the real one lacks, and can choose the wrong order.", "r²SCAN's large moments on Mn made several metals' volumes over 5% too large in our tests."], "structure": {"cell": {"a": 5.742}, "sites": [["Mn", "1a", 0, 0, 0], ["Mn", "8g", 0.2543, 0.2543, 0.2543], ["Co", "1b", 0.5, 0.5, 0.5], ["Co", "3c", 0, 0.5, 0.5], ["Co", "3d", 0.5, 0, 0]], "relaxed_in": "r²SCAN", "starting_structure": "a guess, made by putting other elements into another crystal's structure, and relaxing or resizing it with learned potentials"}, "values": {"unscreened_plasma_energy_of_free_electrons_eV": 3.46, "lowest_plasmon_eV": 9.14, "interband_onset_eV": null, "reflectance_percent": {"450 nm": 53, "550 nm": 50, "633 nm": 48, "650 nm": 48}, "permittivity_at_633_nm": {"ε1": 6.7, "ε2": 19}, "dip_in_reflectance": {"wavelength_nm": 650, "reflectance_percent": 48}, "interband_ε2": {"0.5 eV": 45, "0.75 eV": 40, "1 eV": 31, "1.25 eV": 27, "1.5 eV": 24, "2 eV": 19, "3 eV": 22, "5 eV": 7.5}, "colour_CIELAB": {"L*": 76, "a*": 0, "b*": -3, "C*": 3}, "sunlight_absorbed_by_an_opaque_piece_percent": 44, "daylight_through_a_10_nm_film_percent": 21, "absorption_of_a_small_sphere_in_water_um2_per_um3": {"400 to 700 nm": 10, "700 to 1350 nm": 5.5}, "mean_interband_ε2_from_800_to_2500_nm": 33}, "ground_state": {"method": "r²SCAN", "program": "dft", "energy_above_hull_meV_per_atom": 56, "magnetic_order": "ferrimagnetic"}, "notes_on_the_results": {"notes": ["The mean ε₁ first rises through zero at 1.18 eV, but with an ε₂ of 29 that is too damped to count as a plasmon. The lowest zero that is sharp, or has little loss, is the plasmon at 9.14 eV.", "Up to 8 eV, the mean ε₂ of the transitions between bands has a local peak of 23 at 2.8 eV. It is already over 1 at 0.3 eV, the lowest energy that is looked at, so no onset is given. A clear window, in which it stays under 1 just above the plasmon, is looked for only where the plasmon lies under 5 eV.", "The absorption of a small sphere of it in water has no strong, clear peak between 0.5 and 5 eV, but rises to 67 μm² per μm³ by 5 eV. The sphere's plasmon needs ε₁ near −3.5 and a small ε₂."]}, "run_times": {"this_property": ["r²SCAN single point with independent-particle optics (16 atoms, 500 k-points, 142 empty bands, spin-polarised): 39 min on 16 vCPUs (AMD EPYC)."]}}